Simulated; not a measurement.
{"formula": "Ca3FeCl8", "space_group": "C222", "property": "refractive index and optical absorption", "method": {"name": "r²SCAN+U+rVV10 by independent particles, moved to HSE06's gap, without excitons, local fields, phonons or spin–orbit coupling", "program": "dft", "known_error": "We have no test on magnets, and in our tests on 54 other crystals with direct gaps over 1.2 eV, it missed the refractive index measured below the gap by 3% on average."}, "notes": ["In a magnet one shift for all transitions is crude, and those within an ion's own shell, which colour many such crystals, are missing.", "The onsets share the error of HSE06's gap. In our tests on 44 magnetic insulators of 3d metals, HSE06 missed the measured gap, mostly an edge of absorption, by 0.7 eV on average, and was usually too wide.", "Coordinates of k are in the reciprocal axes of the conventional cell.", "The remaining notes are on the crystal's structure and ground state.", "In our tests on five chlorides and bromides, the gap in r²SCAN with a U was up to 1.5 eV too narrow.", "r²SCAN+U+rVV10 can choose the wrong magnetic order, or give one to a crystal that really has none."], "caution": "The crystal's structure or ground state is in some doubt; see the notes after the results.", "values": {"refractive_index_at_long_wavelengths": 1.69, "electronic_permittivity": 2.85, "refractive_index_at_589_nm": 1.71, "refractive_index_at_589_nm_by_polarisation": {"along a": 1.7, "along b": 1.72, "along c": 1.72}, "birefringence_at_long_wavelengths": 0.02, "birefringence_at_589_nm": 0.022, "abbe_number": 40, "onset_of_direct_absorption_at_1_per_μm_eV": 5.46, "onset_above_band_gap_eV": 1.48, "onset_of_direct_absorption_at_10_per_μm_eV": 6.05, "direct_absorption_at_589_nm_per_μm": 0, "efficiency_of_an_ideal_solar_cell_0.5_μm_thick_by_direct_absorption_percent": 0.0}, "structure": {"cell": {"a": 7.595, "b": 11.363, "c": 7.688}, "sites": [["Ca", "2a", 0, 0, 0], ["Ca", "4k", 0.25, 0.25, 0.7468], ["Fe", "2d", 0, 0, 0.5], ["Cl", "4g", 0, 0.2391, 0], ["Cl", "4h", 0, 0.2164, 0.5], ["Cl", "8l", 0.2367, 0.0106, 0.7339]], "relaxed_in": "r²SCAN+U+rVV10 (U = 2.5 eV on Fe)", "starting_structure": "a calculated one from the Alexandria database"}, "ground_state": {"method": "r²SCAN+U+rVV10", "program": "dft", "energy_above_hull_meV_per_atom": 46, "magnetic_order": "ferromagnetic", "kind_of_order_is_decided_in_this_method": false}, "notes_on_the_results": {"notes": ["Every transition is moved up by 0.59 eV, which makes the least direct gap 4.04 eV, as in HSE06. The band gap in HSE06 is 3.98 eV, and without phonons nothing is absorbed between the two.", "The transition across r²SCAN+U+rVV10's least direct gap, at a point near k = (0.64, 0, 0.5), is forbidden or nearly so: its Kane energy 2|p|²/m is under 0.01 eV. No transition at that point up to 3.0 eV higher has a mean Kane energy of 1 eV.", "Direct absorption that is under 1 per μm, but can still matter in a thick piece, begins at the least direct gap of 4.04 eV.", "Some polarisation reaches 1 per μm at 5.35 eV, and at 5.52 eV all of them do, a spread of 0.17 eV. By axis, it is first reached at 5.52 eV along a, 5.35 eV along b and 5.50 eV along c.", "Up to 11 eV, the mean ε₂, smoothed by 0.1 eV, has peaks of 0.60 at 6.0 eV and 4.9 at 9.7 eV.", "The remaining notes are on the crystal's structure and ground state.", "The magnetic order is undecided, since the lowest states are too close to rank with confidence.", "The gap depends on the order: in r²SCAN+U+rVV10 and on the same k-points, another state, with opposed spins and no net moment, has a gap that is 0.08 eV wider."]}, "run_times": {"this_property": ["HSE06 single point with band energies (12 atoms, 3×3×3 k-mesh, bands at 6 k-points, spin-polarised): 29 s on 16 vCPUs (AMD EPYC).", "r²SCAN+U+rVV10 single point with independent-particle optics (12 atoms, 128 k-points, 64-point k-mesh for the optics, 133 bands, k·p interpolation between the k-points, spin-polarised): 77 s on 16 vCPUs (Intel Xeon).", "r²SCAN+U+rVV10 single point with independent-particle optics (12 atoms, 128 k-points, 1 k-point for the optics, 46 empty bands, spin-polarised): 58 s on 16 vCPUs (Intel Xeon).", "Together these used 44 vCPU-minutes."]}}